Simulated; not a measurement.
{"formula": "Rb3Ag2F9", "space_group": "P-3m1", "property": "refractive index and optical absorption", "method": {"name": "r²SCAN by independent particles, moved to HSE06's gap, without excitons, local fields, phonons or spin–orbit coupling", "program": "dft", "known_error": "We have no test on magnets, and in our tests on 54 other crystals with direct gaps over 1.2 eV, it missed the refractive index measured below the gap by 3% on average."}, "notes": ["The onsets share the error of HSE06's gap. We have no test on such magnets, and in our tests on 44 magnetic insulators of 3d metals HSE06 missed the measured gap by 0.7 eV on average.", "The remaining notes are on the crystal's structure and ground state.", "r²SCAN can choose the wrong magnetic order, or give one to a crystal that really has none."], "caution": "Some of these results are doubtful; see the notes after them.", "values": {"refractive_index_at_long_wavelengths": 1.96, "electronic_permittivity": 3.83, "refractive_index_at_589_nm": 2.26, "refractive_index_at_589_nm_by_polarisation": {"across c": 2.28, "along c": 2.21}, "birefringence_at_long_wavelengths": 0.029, "birefringence_at_589_nm": 0.076, "abbe_number": 2.8, "onset_of_direct_absorption_at_1_per_μm_eV": 2.85, "onset_above_band_gap_eV": 0.01, "onset_of_direct_absorption_at_10_per_μm_eV": 2.87, "direct_absorption_at_589_nm_per_μm": 0, "efficiency_of_an_ideal_solar_cell_0.5_μm_thick_by_direct_absorption_percent": 6.4}, "structure": {"cell": {"a": 6.042, "c": 7.615}, "sites": [["Rb", "1a", 0, 0, 0], ["Rb", "2d", "1/3", "2/3", 0.3649], ["Ag", "2d", "1/3", "2/3", 0.8426], ["F", "3e", 0.5, 0, 0], ["F", "6i", 0.1746, 0.8254, 0.6906]], "relaxed_in": "r²SCAN", "starting_structure": "a calculated one from the Alexandria database"}, "ground_state": {"method": "r²SCAN", "program": "dft", "energy_above_hull_meV_per_atom": 26, "magnetic_order": "antiferromagnetic"}, "notes_on_the_results": {"notes": ["Every transition is moved up by 1.54 eV, which makes the least direct gap 2.85 eV, as in HSE06. That is also its band gap, to within 0.02 eV.", "The transition across r²SCAN's least direct gap, at L, is weak: its Kane energy 2|p|²/m is 0.11 eV, as a mean over polarisations (0.17 across c and 0.00 along c). No transition at that point up to 3.0 eV higher has a mean Kane energy of 1 eV. But absorption is strong just above that gap, so the transition across the least direct gap doesn't describe the edge.", "The polarisations' onsets lie close together: their spread, from where one reaches 1 per μm to where all do, is 0.01 eV.", "Up to 10 eV, the mean ε₂, smoothed by 0.1 eV, has peaks of 14 at 3.3 eV, 2.3 at 5.4 eV and 2.8 at 5.8 eV.", "Sunlight (AM1.5G) offers 2.8 mA/cm² above the band gap of 2.84 eV, of which a film 500 nm thick on a mirror, with no reflection at its front, absorbs 2.7. With only the radiative loss of a perfect absorber with that gap, a film's efficiency would be 6.4%. That is as uncertain as the absorption near the edge.", "The shift exceeds the gap that it corrects, so the strength of the absorption near the edge is uncertain. Where that absorption is strong, the index is uncertain too, even at long wavelengths. In a magnet one shift for all transitions is crude, and those within an ion's own shell, which colour many such crystals, are missing.", "The remaining notes are on the crystal's structure and ground state.", "Without a U, the gap in r²SCAN of a compound with moments on an open d shell can be several times too narrow."]}, "run_times": {"this_property": ["HSE06 single point with band energies (14 atoms, 36 k-points, bands at 4 k-points, spin-polarised): 72 s on 16 vCPUs (Intel Xeon).", "r²SCAN single point with independent-particle optics (14 atoms, 144 k-points, 113 bands, k·p interpolation between the k-points, spin-polarised): 2.1 min on 4 vCPUs (Intel Xeon).", "r²SCAN single point with independent-particle optics (14 atoms, 144 k-points, 1 k-point for the optics, 20 empty bands, spin-polarised): 63 s on 4 vCPUs (Intel Xeon).", "Together these used 32 vCPU-minutes."]}}